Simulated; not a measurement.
{"formula": "BeCl2", "space_group": "Ibam", "property": "relaxed structure and ground state", "method": {"name": "r²SCAN+D3", "program": "dft", "in_general": "The crystal is relaxed with density functional theory in a plane-wave PAW code, using r²SCAN+D3, with spin. That is r²SCAN, a meta-GGA functional, with the D3(BJ) correction for dispersion forces. DFT starts from a learned potential's guess (PET-MAD or PET-OMat) where that lies near the starting structure, and from the starting structure too where the guess goes far. A few collinear magnetic orders are tried wherever a moment survives, and the relaxation keeps the starting symmetry unless such an order lowers it. All this is at 0 K, for perfectly ordered crystals, without zero-point energy, spin–orbit coupling or a Hubbard U. D3 adds an attraction between pairs of atoms, whose strength goes by their elements and their numbers of neighbours. It is used with Becke–Johnson damping and without its three-body term. D4 has one, but its pair terms differ too, since they depend on charges and have other fitted numbers. In the binding between layers, chains or molecules, that difference outweighed the triples in about half of 38 crystals that we compared. For some elements the pairs' strength can change abruptly with the number of neighbours, which put steps of up to 75 meV per atom in the energies of their measured crystals as we scaled the cells. Such steps turned up with Cr, Mn, Fe, Co, Ni, Ge, Mo, Tc, Ru, Pd, In, Sn, W, Re, Tl and Pb, though seldom with some of them."}, "structure": {"cell": {"a": 5.178, "b": 9.737, "c": 5.203}, "sites": [["Be", "4a", 0, 0, 0.25], ["Cl", "8j", 0.2117, 0.1129, 0]], "relaxed_in": "r²SCAN+D3", "starting_structure": "a measured one from the Crystallography Open Database", "before_relaxation": {"space_group": "Ibam", "cell": {"a": 5.285, "b": 9.807, "c": 5.227}, "sites": [["Be", "4a", 0, 0, 0.25], ["Cl", "8j", 0.207, 0.1117, 0]]}}, "values": {"volume_Å3_per_atom": 21.86, "density_g_per_cm3": 2.02, "formation_energy_eV_per_atom": -1.662, "band_gap_eV": 7.06, "least_direct_gap_eV": 7.33, "magnetic_order": "none"}, "measured": ["Measured at an unlisted temperature: a = 5.285 Å, b = 9.807 Å and c = 5.227 Å (Zhurnal Neorganicheskoi Khimii 45, 1619, 2000; COD 1526848). The relaxed volume is 3.2% smaller. In the measured cell, the relaxed fractional coordinates put every atom within 0.03 Å of its measured place."], "notes_on_the_results": {"notes": ["Relaxed BeCl₂: space group Ibam, 6 atoms in the primitive cell, 21.86 Å³ per atom, 2.02 g/cm³", "Neighbours: Be has 4 Cl at 2.03 Å [BeCl₄ tetrahedron, angles 100 to 114°]. Cl has 2 Be at 2.03 Å (80° apart). The shortest Be–Be distance is 2.60 Å.", "The strongest bonds, judged by their lengths, form chains, and the shortest contact between those is Cl–Cl at 3.71 Å.", "Formation energy: −1.662 eV per atom, from hcp Be (space group P6_3/mmc) and Cl₂ molecules.", "Magnetism: no moments survive from a start with parallel spins.", "Band gap (r²SCAN+D3): 7.06 eV, indirect, from a point near k = (0.53, 0, 0) to Γ. The least direct gap is 7.33 eV, at Γ. Here k is in the reciprocal axes of the conventional cell."]}, "run_times": {"this_calculation": ["r²SCAN+D3 single point (6 atoms, 72 k-points, spin-polarised): 4 s on 4 vCPUs (AMD EPYC).", "r²SCAN+D3 relaxation, 2 runs (6 atoms): 8 s (300 k-points, 2 steps) and 11 s (72 k-points, 9 steps) on 4 vCPUs (AMD EPYC).", "r²SCAN+D3 single point with band energies, 2 runs (6 atoms, 72 k-points): 5 s (bands at 11 k-points) and 9 s (bands at 96 k-points) on 4 vCPUs (AMD EPYC).", "s-dftd3, D3 dispersion energies at several volumes (6 atoms): 1 s on 4 vCPUs (AMD EPYC).", "Together these used 2.5 vCPU-minutes."]}}